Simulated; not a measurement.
{"formula": "YRh4B", "space_group": "P6/mmm", "property": "relaxed structure and formation energy", "method": {"name": "r²SCAN", "program": "dft", "known_error": "On alloys and other crystals with few anions or none in our tests, it missed measured formation enthalpies by 0.05 eV per atom and volumes by 1.5% on average. Its competing phases and elements may have used any of our builds. Put on one zero, their energies agreed within 0.13 meV per atom in nine of ten, but about one magnetic run in fifty ended in another state."}, "notes": ["A learned potential took the relaxation's first steps, and DFT finished it. No distortion of lower symmetry was looked for, except any that an order of spins or orbitals brings, so the crystal may be unstable against one.", "The hull is built from a list of measured and predicted phases of these elements, in the same method. Most of those were relaxed by a learned potential and then loosely by DFT, which in a few left the potential's cell as it was.", "In our tests the cohesive energies of 22 transition metals missed by 0.4 eV per atom on average, and a compound carries its elements' errors in proportion.", "The states at the Fermi level are averaged over about 0.1 eV.", "A label such as Y1 counts that element's sites, in the structure's order.", "The formation energy is relative to hcp Y (ferromagnetic in r²SCAN, unlike the real metal; the moments lower that metal by about 40 meV per Y atom), fcc Rh and α-rhombohedral B.", "Our list of phases has no other structure of this formula, so none was compared."], "structure": {"cell": {"a": 5.306, "c": 7.38}, "sites": [["Y", "1a", 0, 0, 0], ["Y", "1b", 0, 0, 0.5], ["Rh", "2c", "1/3", "2/3", 0], ["Rh", "6i", 0.5, 0, 0.2963], ["B", "2d", "1/3", "2/3", 0.5]], "relaxed_in": "r²SCAN", "before_relaxation": {"source": "a calculated one from the Alexandria database", "space_group": "P6/mmm", "cell": {"a": 5.34, "c": 7.483}, "sites": [["Y", "1a", 0, 0, 0], ["Y", "1b", 0, 0, 0.5], ["Rh", "2c", "1/3", "2/3", 0], ["Rh", "6i", 0.5, 0, 0.2966], ["B", "2d", "1/3", "2/3", 0.5]]}}, "values": {"formation_energy_eV_per_atom": -0.571, "energy_above_hull_meV_per_atom": 119, "cohesive_energy_eV_per_atom": 5.92, "band_gap_eV": 0.0, "states_at_fermi_level_per_eV_per_atom": 0.84, "unenhanced_sommerfeld_coefficient_mJ_per_K2_per_mol_of_atoms": 1.98, "density_g_per_cm3": 9.44, "volume_Å3_per_atom": 15.0, "magnetic_order": "none", "dimensions_of_bonding": 3, "is_polar": false, "nearest_neighbours_Å": {"Rh–B": 2.15, "Rh–Rh": 2.65, "Y–Rh": 3.05}, "neighbours": {"Y1": "18 Rh (6 at 3.06 and 12 at 3.44 Å) and 2 Y at 3.69 Å", "Y2": "12 Rh at 3.05 Å, 6 B at 3.06 Å and 2 Y at 3.69 Å", "Rh1": "9 Rh (6 at 2.67 and 3 at 3.06 Å) and 3 Y at 3.06 Å", "Rh2": "2 B at 2.15 Å (91° apart), 7 Rh (4 at 2.65, 2 at 2.67 and 1 at 3.01 Å) and 4 Y (2 at 3.05 and 2 at 3.44 Å)", "B": "6 Rh at 2.15 Å and 3 Y at 3.06 Å"}, "lowest_mixture_of_other_formulas": [{"formula": "YRh3B", "space_group": "Pm-3m", "share_of_atoms": 0.833, "formation_energy_eV_per_atom": -0.828, "structure_is_from": "the Materials Project"}, {"formula": "Rh", "share_of_atoms": 0.167}], "energy_above_that_mixture_meV_per_atom": 119}, "notes_on_the_results": {"notes": ["The relaxed crystal is itself among the listed phases, one built by analogy.", "No lower state came from starting with parallel or opposed spins."]}, "run_times": {"relaxation_and_ground_state": ["The learned potential PET-MAD, first guess at the structure, which DFT may not use (12 atoms): 8 s on 4 vCPUs (AMD EPYC).", "r²SCAN single point, 15 runs (12 atoms): from 13 s (245 k-points, light settings) to 39 s (245 k-points, spin-polarised, light settings) on 4 vCPUs (Intel Xeon), summing to 5.9 min.", "r²SCAN single point, 5 runs (spin-polarised, light settings): from 14 s (24 atoms, 147 k-points) to 50 s (24 atoms, 144 k-points) on 16 vCPUs (Intel Xeon), summing to 2.7 min.", "r²SCAN relaxation, 2 runs (12 atoms): 7 s (245 k-points, 6 steps) and 13 s (700 k-points, 4 steps) on 16 vCPUs (Intel Xeon).", "r²SCAN single point with band energies (12 atoms, 384 k-points, bands at 122 k-points): 15 s on 16 vCPUs (Intel Xeon).", "Together these used 76 vCPU-minutes."]}}